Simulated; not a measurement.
{"formula": "Sr4Ru3O10", "space_group": "Cmce", "property": "vacancy", "of": {"defect": "Sr vacancy", "site": ["Sr", "8d", 0.2961, 0, 0], "charge": 0}, "method": {"name": "r²SCAN supercell, relaxed in a fixed cell", "program": "dft", "known_error": "In 25 pure metals the vacancy's energy was 0.3 eV from the measured one on average and up to 1.1 eV off; no alloy or metallic compound was checked, and of magnetic compounds only two oxides, whose O vacancies were 0.3 and 0.9 eV too high."}, "notes": ["It is in a ferromagnetic supercell of 136 atoms that repeats every 11.0 Å.", "In the compound the chemical potential of Sr is at most its element's, and wherever it is lower, the vacancy costs less by as much.", "An element's sites are numbered in the order in which the structure lists them.", "The remaining notes are on the crystal's structure and ground state.", "Without a U, r²SCAN can turn an insulating oxide or halide with moments into a metal.", "r²SCAN can give a metal moments that are too large, or that the real one lacks, and can choose the wrong order."], "caution": "The crystal's structure or ground state is in some doubt; see the notes after the results.", "values": {"formation_energy_with_its_atom_put_in_its_element_eV": 5.47, "the_same_with_no_atom_moved_eV": 6.55, "element_as": "fcc Sr (space group Fm-3m, ferromagnetic in r²SCAN, unlike the real metal; the moments lower it by about 8 meV per atom)", "change_of_net_moment_muB": 2.0}, "structure": {"cell": {"a": 28.709, "b": 5.509, "c": 5.509}, "sites": [["Sr", "8d", 0.2961, 0, 0], ["Sr", "8d", 0.4303, 0, 0], ["Ru", "4a", 0, 0, 0], ["Ru", "8d", 0.1401, 0, 0], ["O", "8d", 0.0686, 0, 0], ["O", "8d", 0.2103, 0, 0], ["O", "8f", 0, 0.2031, 0.2969], ["O", "16g", 0.1389, 0.2145, 0.7146]], "relaxed_in": "r²SCAN", "starting_structure": "a measured one from the Crystallography Open Database"}, "ground_state": {"method": "r²SCAN", "program": "dft", "energy_above_hull_meV_per_atom": 0, "magnetic_order": "ferromagnetic", "kind_of_order_is_decided_in_this_method": false}, "notes_on_the_results": {"notes": ["Of the sites that DFT relaxed, the cheapest is Sr1.", "Relaxing moves the nearest atoms: 9 O by between 0.03 Å inwards and 0.21 Å outwards.", "A learned potential (PET-OMat) gave DFT its first guesses, and found no other low minimum by pushing the atoms around this vacancy. Also relaxed: Sr2, 0.60 eV higher (its largest move is O's 0.15 Å). That comparison is only on the relaxation's coarser k-points.", "The remaining notes are on the crystal's structure and ground state.", "The magnetic order is undecided, since the lowest states are too close to rank with confidence.", "The ground state leaves out spin–orbit coupling, which is strong on Ru, and can change or remove the moments, and with them the order and any gap."]}, "run_times": {"this_property": ["Choice of a supercell: 1 s on 16 vCPUs (Intel Xeon).", "The learned potential PET-OMat, relaxations of a supercell with a vacancy (135 atoms, 2 defect positions): 3.0 min on 16 vCPUs (Intel Xeon).", "r²SCAN relaxation in a fixed cell, 3 runs (15 k-points, spin-polarised, 5 steps): from 7.2 min (135 atoms) to 8.9 min (136 atoms) on 16 vCPUs (AMD EPYC), summing to 24 min.", "r²SCAN single point, 4 runs (spin-polarised): from 39 s (34 atoms, 60 k-points) to 6.0 min (135 atoms, 15 k-points) on 16 vCPUs, summing to 14 min.", "r²SCAN single point (135 atoms, 100 k-points, spin-polarised): 23 min on 32 vCPUs (AMD EPYC).", "Together these used 23 vCPU-hours.", "Its runs, timed or not, include those on the perfect crystal, but not any shared ones behind its element's energy."]}}